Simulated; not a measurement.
{"formula": "Ta2Mn3Fe", "space_group": "P6_3/mmc", "property": "Bader charges", "method": {"name": "r²SCAN, with Bader's analysis of the density", "program": "our DFT code", "known_error": "In our tests on over 100 crystals, our DFT code's and VASP's mean charges of an element differed by 0.01 e in the median, and by about 0.3 e at most, in perchlorates, where our DFT code's match a calculation with all the electrons."}, "notes": ["A Bader charge is not an oxidation state: in a salt it's usually smaller, and in an alloy it also counts how the atoms share the space.", "Our own script averages the atoms' charges, and gives any maximum of the density on a bond between two like atoms of a non-metal or metalloid to those atoms.", "Electrons between the atoms, as in an electride, count as an atom's unless the density has a maximum there.", "The values leave out spin–orbit coupling.", "The remaining notes are on the crystal's structure and ground state.", "r²SCAN puts the magnetic metals Cr, Fe and Co too low in energy beside many of their compounds, so one that has been made can seem unstable, most of all where that element is among its competing phases.", "A non-collinear magnetic order, of which none was calculated, may be lower.", "r²SCAN can give a metal moments that are too large, or that the real one lacks, and can choose the wrong order."], "caution": "The crystal's structure or ground state is in some doubt; see the notes after the results.", "values": {"mean_charges_e": {"Ta": 0.75, "Mn": -0.3, "Fe": -0.6}, "mean_basin_volumes_Å3": {"Ta": 15.4, "Mn": 12.5, "Fe": 13.1}}, "structure": {"cell": {"a": 4.877, "c": 7.911}, "sites": [["Ta", "4f", "1/3", "2/3", 0.0657], ["Mn", "6h", 0.8305, 0.661, 0.25], ["Fe", "2a", 0, 0, 0]], "relaxed_in": "r²SCAN", "starting_structure": "a guess, made by putting other elements into another crystal's structure, and relaxing or resizing it with learned potentials"}, "ground_state": {"method": "r²SCAN", "program": "our DFT code", "energy_above_hull_meV_per_atom": 24, "magnetic_order": "antiferromagnetic"}, "notes_on_the_results": {"notes": ["The remaining notes are on the crystal's structure and ground state.", "In its magnetic order, a distortion strains the crystal by up to 1.1% and shifts atoms by up to 0.04 Å, which is averaged out in the structure that is given."]}, "run_times": {"this_property": ["Our DFT code, r²SCAN single point with Bader charges (24 atoms, 280 k-points, spin-polarised): 65 s on 16 vCPUs (AMD EPYC)."]}}